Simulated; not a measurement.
{"formula": "AlTaO4", "space_group": "Pnc2", "property": "infrared spectrum", "method": {"name": "r²SCAN, from the harmonic vibrations at Γ and the Born charges", "program": "dft", "known_error": "In our tests of r²SCAN on 200 measured infrared and Raman lines of 41 crystals, half of the frequencies were within 1.6% and nine in ten within 7%, soft ones worst, but no intensity was compared with a measurement."}, "notes": ["By symmetry, the optical modes are 8A2, seen in Raman spectra alone; and 7A1 + 9B1 + 9B2, seen in both Raman and infrared spectra.", "Only a few kinds of bond are examined in naming a mode's motion, so it may also stretch others.", "The lines are at their harmonic, transverse frequencies. Stability away from Γ wasn't calculated. Intensities are areas, averaged over directions and for a mole of the formula as it's written. A relative one has the largest as 100, and is null where symmetry forbids the line. Brackets give the direction of the field that is absorbed. Only the main shares of the kinetic energy are given.", "The values leave out spin–orbit coupling.", "The remaining notes are on the crystal's structure and ground state.", "In a wide-gap oxide of Ti, V, Nb, Ta, Mo or W, the gap in r²SCAN is typically 0 to 15% below the measured edge of absorption, by our tests."], "caution": "Some of these results are doubtful; see the notes after them.", "structure": {"cell": {"a": 4.836, "b": 4.583, "c": 5.467}, "sites": [["Al", "2a", 0, 0, 0], ["Ta", "2b", 0.5, 0, 0.3481], ["O", "4c", 0.1715, 0.2343, 0.271], ["O", "4c", 0.3202, 0.7166, 0.5442]], "relaxed_in": "r²SCAN", "starting_structure": "a calculated one from the Alexandria database"}, "values": {"infrared_active_lines": 25, "strongest_line_cm-1": 330, "its_intensity_km_per_mol": 1177, "total_intensity_km_per_mol": 7038, "highest_polar_longitudinal_frequency_cm-1": 888, "lines": [{"frequency_cm-1": 136, "symmetry": "B1 (∥ a)", "relative_intensity": 11, "raman_active": true, "kinetic_energy": "Ta 69%, O 16%"}, {"frequency_cm-1": 152, "symmetry": "B2 (∥ b)", "relative_intensity": 0, "raman_active": true, "kinetic_energy": "Ta 96%"}, {"frequency_cm-1": 179, "symmetry": "A1 (∥ c)", "relative_intensity": 11, "raman_active": true, "kinetic_energy": "O 39%, Al 34%, Ta 27%"}, {"frequency_cm-1": 201, "symmetry": "A2", "relative_intensity": null, "raman_active": true, "kinetic_energy": "Ta 88%"}, {"frequency_cm-1": 206, "symmetry": "B2 (∥ b)", "relative_intensity": 27, "raman_active": true, "kinetic_energy": "O 57%, Ta 26%, Al 17%"}, {"frequency_cm-1": 225, "symmetry": "B1 (∥ a)", "relative_intensity": 3, "raman_active": true, "kinetic_energy": "O 79%, Al 16%"}, {"frequency_cm-1": 267, "symmetry": "B1 (∥ a)", "relative_intensity": 9, "raman_active": true, "kinetic_energy": "O 94%"}, {"frequency_cm-1": 296, "symmetry": "B1 (∥ a)", "relative_intensity": 45, "raman_active": true, "kinetic_energy": "O 65%, Ta 24%"}, {"frequency_cm-1": 301, "symmetry": "B2 (∥ b)", "relative_intensity": 46, "raman_active": true, "kinetic_energy": "Al 72%, O 27%", "motion": "stretches Al–O"}, {"frequency_cm-1": 330, "symmetry": "A1 (∥ c)", "relative_intensity": 100, "raman_active": true, "kinetic_energy": "Al 53%, O 46%", "motion": "stretches Al–O"}, {"frequency_cm-1": 335, "symmetry": "A2", "relative_intensity": null, "raman_active": true, "kinetic_energy": "Al 48%, O 46%", "motion": "stretches Al–O"}, {"frequency_cm-1": 343, "symmetry": "A1 (∥ c)", "relative_intensity": 1, "raman_active": true, "kinetic_energy": "O 94%"}, {"frequency_cm-1": 368, "symmetry": "B2 (∥ b)", "relative_intensity": 2, "raman_active": true, "kinetic_energy": "O 94%"}, {"frequency_cm-1": 391, "symmetry": "A2", "relative_intensity": null, "raman_active": true, "kinetic_energy": "O 65%, Al 35%"}, {"frequency_cm-1": 410, "symmetry": "B2 (∥ b)", "relative_intensity": 0, "raman_active": true, "kinetic_energy": "Al 55%, O 42%"}, {"frequency_cm-1": 414, "symmetry": "B1 (∥ a)", "relative_intensity": 16, "raman_active": true, "kinetic_energy": "O 65%, Al 29%", "motion": "stretches Al–O"}, {"frequency_cm-1": 450, "symmetry": "A1 (∥ c)", "relative_intensity": 6, "raman_active": true, "kinetic_energy": "O 100%", "motion": "stretches Al–O"}, {"frequency_cm-1": 456, "symmetry": "A2", "relative_intensity": null, "raman_active": true, "kinetic_energy": "O 99%"}, {"frequency_cm-1": 458, "symmetry": "B1 (∥ a)", "relative_intensity": 2, "raman_active": true, "kinetic_energy": "O 61%, Al 30%"}, {"frequency_cm-1": 493, "symmetry": "B2 (∥ b)", "relative_intensity": 94, "raman_active": true, "kinetic_energy": "O 93%", "motion": "stretches Ta–O"}, {"frequency_cm-1": 495, "symmetry": "A1 (∥ c)", "relative_intensity": 19, "raman_active": true, "kinetic_energy": "O 99%", "motion": "stretches Ta–O"}, {"frequency_cm-1": 507, "symmetry": "A2", "relative_intensity": null, "raman_active": true, "kinetic_energy": "O 92%", "motion": "stretches Al–O"}, {"frequency_cm-1": 527, "symmetry": "B2 (∥ b)", "relative_intensity": 15, "raman_active": true, "kinetic_energy": "O 98%", "motion": "stretches Al–O"}, {"frequency_cm-1": 541, "symmetry": "B1 (∥ a)", "relative_intensity": 17, "raman_active": true, "kinetic_energy": "Al 64%, O 29%", "motion": "stretches Al–O"}, {"frequency_cm-1": 574, "symmetry": "B2 (∥ b)", "relative_intensity": 10, "raman_active": true, "kinetic_energy": "O 67%, Al 32%", "motion": "stretches Al–O and Ta–O"}, {"frequency_cm-1": 576, "symmetry": "B1 (∥ a)", "relative_intensity": 82, "raman_active": true, "kinetic_energy": "O 72%, Al 22%", "motion": "stretches Ta–O"}, {"frequency_cm-1": 606, "symmetry": "A2", "relative_intensity": null, "raman_active": true, "kinetic_energy": "O 98%", "motion": "stretches Al–O"}, {"frequency_cm-1": 666, "symmetry": "A1 (∥ c)", "relative_intensity": 31, "raman_active": true, "kinetic_energy": "O 98%", "motion": "stretches Ta–O"}, {"frequency_cm-1": 678, "symmetry": "A2", "relative_intensity": null, "raman_active": true, "kinetic_energy": "O 94%", "motion": "stretches Ta–O"}, {"frequency_cm-1": 728, "symmetry": "B2 (∥ b)", "relative_intensity": 35, "raman_active": true, "kinetic_energy": "O 95%", "motion": "stretches Ta–O and Al–O"}, {"frequency_cm-1": 761, "symmetry": "A1 (∥ c)", "relative_intensity": 8, "raman_active": true, "kinetic_energy": "O 100%", "motion": "stretches Ta–O"}, {"frequency_cm-1": 770, "symmetry": "B1 (∥ a)", "relative_intensity": 7, "raman_active": true, "kinetic_energy": "O 95%", "motion": "stretches Ta–O"}, {"frequency_cm-1": 893, "symmetry": "A2", "relative_intensity": null, "raman_active": true, "kinetic_energy": "O 98%", "motion": "stretches Ta–O"}]}, "ground_state": {"method": "r²SCAN", "program": "dft", "energy_above_hull_meV_per_atom": 40, "magnetic_order": "none"}, "notes_on_the_results": {"notes": ["The second strongest line, at 493 cm⁻¹, is 94% as strong as the strongest, so a small error could make them change places.", "The Born charges, as means over directions and each element's atoms, are 3.47 for Al, 6.11 for Ta and −2.39 for O. A line's dipole needn't follow from the mean Born charges, since their principal values run from −4.30 to −1.23 for O.", "The remaining notes are on the crystal's structure and ground state.", "The crystal lies 40 meV per atom above another structure of this formula, a measured one (COD 9004254) in space group Pbcn."]}, "run_times": {"this_property": ["r²SCAN DFPT Γ-point phonons, permittivity and Born charges with their ground state (12 atoms, 96 k-points, further k-points of its own for the field's response): 22 s on 16 vCPUs (Intel Xeon)."]}}